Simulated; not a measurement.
{"formula": "CaRuF6", "space_group": "R-3", "property": "dielectric response", "method": {"name": "r²SCAN finite displacements for the vibrations and the Born charges, by forces and Berry phases, and HSE06 perturbation theory for the electronic permittivity, at 0 K, in its magnetic order and averaged over that order's domains", "program": "dft", "known_error": "In our tests of this method on magnetic insulators in which HSE06 gave a value, most of them with a U, the electronic permittivity was typically 5% from the measured one (12 crystals, whose mean errors reached 10%), and the static one typically 7% (15, many measured at room temperature, whose mean errors reached 21%), but no tested crystal had a moment on a 4d or 5d metal."}, "notes": ["Perturbation theory here doesn't take r²SCAN with spin, so the electronic permittivity is HSE06's, on the same structure.", "The indices and the reflectance, at normal incidence, hold well below the gap and above the vibrations, and the polarisability is by Clausius and Mossotti's relation. A single permittivity is a mean over directions, and the single index and the reflectance follow from the mean electronic permittivity. The principal indices are listed lowest first, and the birefringence is their spread.", "Tensors have x along a and y in the plane of a and b, and a Born tensor is that of the atom at its site's listed position, with a row for each direction of the field.", "The listed frequencies are harmonic, at Γ and transverse, with each degenerate set given once. Stability away from Γ wasn't calculated.", "The remaining notes are on the crystal's structure and ground state.", "r²SCAN can choose the wrong magnetic order, or give one to a crystal that really has none."], "caution": "Some of these results are doubtful; see the notes after them.", "structure": {"cell": {"a": 5.289, "c": 14.831}, "sites": [["Ca", "3a", 0, 0, 0], ["Ru", "3b", 0, 0, 0.5], ["F", "18f", 0.0332, 0.3813, 0.2434]], "relaxed_in": "r²SCAN", "starting_structure": "a calculated one, made by putting other elements into a structure from the Materials Project or the Crystallography Open Database and relaxing it with the learned potential PET-OMat"}, "values": {"static_permittivity": 5.14, "electronic_permittivity": 2.28, "ionic_permittivity": 2.86, "refractive_index": 1.51, "principal_refractive_indices": [1.503, 1.503, 1.523], "birefringence": 0.02, "reflectance_below_the_gap": 0.041, "electronic_polarisability_Å3_per_formula_unit": 8.54, "static_permittivity_tensor": [[4.99, 0, 0], [0, 4.99, 0], [0, 0, 5.44]], "electronic_permittivity_tensor": [[2.26, 0, 0], [0, 2.26, 0], [0, 0, 2.32]], "born_charges_e": [{"site": "Ca", "mean": 2.72, "tensor": [[2.59, -0.41, 0], [0.41, 2.59, 0], [0, 0, 2.96]]}, {"site": "Ru", "mean": 3.81, "tensor": [[3.78, 0.21, 0], [-0.21, 3.78, 0], [0, 0, 3.86]]}, {"site": "F", "mean": -1.09, "tensor": [[-1.06, -0.47, 0.58], [-0.54, -1.07, 0.6], [0.59, 0.54, -1.14]]}], "infrared_active_frequencies_cm-1": [172, 182, 216, 253, 312, 320, 549, 566], "permittivity_that_each_adds": [0.67, 0.43, 0.3, 0.13, 0.2, 0.28, 0.58, 0.29], "other_optical_frequencies_cm-1": [100, 169, 236, 239, 439, 625], "highest_polar_longitudinal_frequency_cm-1": 677}, "ground_state": {"method": "r²SCAN", "program": "dft", "energy_above_hull_meV_per_atom": 0, "magnetic_order": "ferromagnetic", "kind_of_order_is_decided_in_this_method": false}, "notes_on_the_results": {"notes": ["Of the 2.86 that the ions add to the mean permittivity, 0.67 comes from the vibration at 172 cm⁻¹ (kinetic energy 71% F and 28% Ca), 0.58 from that at 549 cm⁻¹ (71% F and 29% Ru) and 0.43 from that at 182 cm⁻¹ (58% F and 41% Ca). The polar vibrations' mean frequency, weighted by what each adds and taken over inverse squares, is 236 cm⁻¹.", "The lowest optical vibration's kinetic energy is 100% F, and the highest one's 100% F.", "Where the gap without exact exchange is narrow or closed, as it is here, HSE06's electronic permittivity can be far off.", "Whether it has a gap depends on its magnetic state, since it is a metal in at least one other that was tried.", "The structure's symmetry forbids piezoelectricity.", "For comparison, the crystal was relaxed again and calculated wholly in PBEsol, with a U of 3.5 eV on Ru. Its volume there is 7.1% larger. Its gap on the k-mesh is then 1.65 eV. That gives a mean electronic permittivity of 2.38 and a static one of 5.23, with the lowest vibration at 75 cm⁻¹. That relaxation, and any run in PBEsol with phonons or Berry phases, count in this record's times, but not in its values.", "The remaining notes are on the crystal's structure and ground state.", "The magnetic order is undecided, since the lowest states are too close to rank with confidence.", "A distortion to a lower symmetry strains the crystal by up to 0.8% and shifts atoms by up to 0.03 Å, which is averaged out in the structure that is given.", "Without a U, the gap in r²SCAN of a compound with moments on an open d shell can be several times too narrow.", "The ground state leaves out spin–orbit coupling, which is strong on Ru, and can change or remove the moments, and with them the order and any gap."]}, "run_times": {"this_property": ["r²SCAN finite-difference Γ-point phonons with their ground state (8 atoms, 7×7×7 k-mesh, spin-polarised): 12 min on 16 vCPUs (Intel Xeon).", "r²SCAN single point with Berry-phase polarisation, 25 runs (8 atoms, 7×7×7 k-mesh, spin-polarised): 13 to 89 s each on 16 vCPUs, summing to 13 min.", "HSE06 single point (8 atoms, 4×4×4 k-mesh, spin-polarised): 40 s on 16 vCPUs (Intel Xeon).", "HSE06 DFPT permittivity and Born charges with their ground state (8 atoms, 4×4×4 k-mesh, further k-points of its own for the field's response, spin-polarised): 8.4 min on 16 vCPUs (Intel Xeon).", "PBEsol+U single point, 4 runs (8 atoms, spin-polarised): from 4 s (48 k-points, light settings) to 13 s (100 k-points) on 4 vCPUs (AMD EPYC), summing to 39 s.", "PBEsol+U search for the lowest filling of the orbitals, 2 runs (8 atoms, 3×3×3 k-mesh, spin-polarised, light settings): 6 to 24 s each on 4 vCPUs (AMD EPYC).", "PBEsol+U relaxation, 2 runs (8 atoms, spin-polarised): 18 s (7×7×7 k-mesh, 2 steps) and 24 s (100 k-points, 13 steps) on 16 vCPUs (AMD EPYC).", "PBEsol+U single point with band energies, 2 runs (8 atoms, 7×7×7 k-mesh, spin-polarised): 11 s (bands at 59 k-points) and 18 s (bands at 260 k-points) on 16 vCPUs (AMD EPYC).", "PBEsol+U DFPT Γ-point phonons, permittivity and Born charges with their ground state (8 atoms, 5×5×5 k-mesh, further k-points of its own for the field's response, spin-polarised): 2.1 min on 16 vCPUs (Intel Xeon).", "Together these used 10 vCPU-hours."]}}